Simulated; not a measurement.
{"step": "Ir(C2H4)2(Cp)* → Ir(C2H4)(Cp)* + C2H4*", "covered_by": "O*, 8 in the cell, or 5.0 a nm²", "abbreviations": {"Cp": "cyclopentadienyl, C5H5"}, "face": "Ir(111)", "about": "Part of a network of reactions for the thermal atomic layer deposition of Ir on itself. The slab was cut from the crystal at rev-vdW-DF2's lattice (a = 3.859 Å), and is 11.1 Å thick, with its lowest 67% of atoms held. In rev-vdW-DF2's tests of this slab with Cl, CO and an adatom, a finer k-mesh than the energies' moved an energy of adsorption by up to 0.02 eV (1.0%), a wider cell (where the site was the same) by 0.05 eV (2.3%), and more held layers by 0.06 eV (2.9%), where the percentages are of those energies' mean size.", "method": "Plane-wave PAW DFT in our DFT code. rev-vdW-DF2 made the structures and vibrations, from starts that learned potentials proposed, and r²SCAN+rVV10, optB88-vdW and RPBE are single points on those structures. optB88-vdW is close kin to rev-vdW-DF2, so their agreement shows little. RPBE has no dispersion, so it binds large fragments too weakly, to the slab and to each other. A star marks what is adsorbed. Energies are electronic, with no zero-point energy unless they say so. PET-MAD ran with D3 dispersion. The slab is Ir150, with its lowest 100 atoms held, in a cell of 1.61 nm² by 32.5 Å, with a dipole correction. Its k-mesh is 2×2 shifted for structures and 3×3 shifted for energies, which are extrapolated from a Gaussian smearing of 0.2 eV. Each energy had a search for lower electronic states. rev-vdW-DF2's also tested for a magnet, and the other methods have spin only where it found one. In a bond or a structure the slab's atoms are marked (s) and the layer's (l), and z is from the slab's highest atom under the layer alone. Atoms count as bonded within 1.22 times the sum of their covalent radii plus 0.1 Å, and hollows of different stacking aren't told apart. Wavenumbers are with the slab held still, so by the reduced mass the stretch of a bond to one of its atoms is too low, by up to about half where that atom is much the lighter. The layer is held still too, so the stretch of a heavy atom's bond to one of its light atoms can be several times too low. The layer's copies are spectators, and whatever the equation names is added to them. Every structure has that same count, which stay whole on the slab but are arranged anew, and its energy is taken against the layer alone, as its own search arranged it, which needn't be the lowest way. What is added can squeeze the spectators into the rest of a small cell, which can cost more than on a wide face at this coverage. Only a metal atom that is added, bare or in a complex, may bond to spectators, and not if one of its ligands is their like. Any other bond to one counts as another species, and so as another step. Whether such a layer would form, or last at a process's temperature, isn't tested here. Each reactant and product is at its lowest found, in a cell of its own with the whole layer. But Ir(C2H4)2(Cp)* was sought by landing the free molecule, so a lower form may lie behind a barrier. A path may pass through such a form, and the values still count from the given one.", "the_layer_alone_in_rev-vdW-DF2": {"copies_by_their_bonds": {"O to 3 Ir": 8}}, "search": "The learned potential PET-MAD began 32 scans, tried tops in 96 further arrangements of the spectators, and refined the lowest. DFT tried 2 of its lowest paths, and a lower one may exist. Moves between sites, of the spectators too, are taken to be faster than the step.", "known_errors": ["Against 15 barriers of small molecules on Ru, Rh, Ir and NiAl, derived from measurements (three are those of functionals that match molecular beams, one of them RPBE), the mean absolute error was 0.41 eV (46% of the mean size) in rev-vdW-DF2, 0.50 (55%) in r²SCAN+rVV10, 0.35 (39%) in optB88-vdW and 0.16 (18%) in RPBE. On average rev-vdW-DF2 put the 7 from the gas 0.56 eV (77%) too low, the 5 splittings on the surface 0.29 eV (31%) too low and the 3 recombinations 0.28 eV (22%) too high. In rev-vdW-DF2, 29 differences between them of over 0.2 eV (0.87 on average) were 58% off, and 86% had the right sign. So rev-vdW-DF2 missed our pass mark (0.2 eV and 25%, with differences under 50% off and 85% right in sign). RPBE met it. Trends between faces are barely tested. No measured case had a halogen, a precursor or a large ligand, or was on Mo or a silicide.", "In all 26 whole reactions that were checked against tabulated enthalpies (of metal halides, carbonyls and RuO₄), all four methods put the way from the gaseous precursor to the film too far uphill, by a mean 1.6 to 1.9 eV a molecule (47% to 57% of the mean size). Their spread doesn't show this error, and how it's shared among the steps is unknown.", "That check is of clean faces. Among spectators only two values were checked, water's binding among O on Ru and CO's barrier to burning among O on Rh (with 0.44 of a layer, against the measured 0.5), and the mean absolute error was 0.18 eV (20% of the mean size) in rev-vdW-DF2, 0.33 (37%) in r²SCAN+rVV10, 0.18 (21%) in optB88-vdW and 0.27 (30%) in RPBE. These are too few for a pass.", "A lower arrangement may exist. A fragment that is no step's reactant has seldom had such a start.", "Of 161 random states and tops on covered faces, a search twice as long from another seed found one lower by over 0.1 eV for 29 (18%), by 1.12 eV at most, and only a higher one for 25. It found one for 1 of the 2 that had none.", "In 14 random cases with no spin in the narrower cells, VASP's r²SCAN+rVV10 gave the saddles' heights over their two ends within 0.008 eV of this program's on average (1.0% of their mean size), and 0.04 eV at worst."], "outcome": "The top is a saddle that was converged on DFT's forces, with a negative curvature along its mode. DFT relaxations from its two sides gave the structures before and after it. Those could stop at 0.05 eV/Å, so either may be a shelf and no true minimum.", "top_above_the_reactants_eV": {"covered": {"rev-vdW-DF2": 1.35, "r²SCAN+rVV10": 1.43, "optB88-vdW": 1.37, "RPBE": 1.58, "range": "0.23 eV, 16% of their mean size (0.08 eV without RPBE)"}}, "top_above_the_free_molecule_eV": {"covered": {"rev-vdW-DF2": 0.27, "r²SCAN+rVV10": 0.04, "optB88-vdW": 0.17, "RPBE": 1.84, "range": "1.80 eV, 310% of their mean size (0.23 eV without RPBE)", "signs": "agree"}}, "rates": {"about": "By transition-state theory, at kT/h over the highest in free energy of the top and the two sides, with no tunnelling, diffusion or count of equivalent paths. Where two fragments meet, a constant is per site, and is to be multiplied by both coverages. The adsorbate's atoms vibrate harmonically on a rigid slab, with imaginary modes and those under 50 cm⁻¹ raised to that, which understates the entropy of what is loosely bound. They leave out the layer's own vibrations and the entropy of its arrangements. The products apart have no energy here, so no rise to them is counted.", "°C": [200, 300, 400], "forward": {"rev-vdW-DF2_zero_point_change_to_the_top_eV": -0.14, "rev-vdW-DF2_prefactor_over_the_top_at_300_°C_per_s": "1.6e+14", "log10_rate_constant_per_s": {"rev-vdW-DF2": [1.1, 3.5, 5.2], "r²SCAN+rVV10": [0.3, 2.8, 4.6], "optB88-vdW": [1.0, 3.4, 5.1], "RPBE": [-1.3, 1.6, 3.5], "range": [2.4, 1.9, 1.7], "range_without_RPBE": [0.8, 0.7, 0.6]}}, "from_the_gas": {"about": "Of an ideal gas that is trapped at every collision, and then either leaves or takes this step, on 15 sites a nm². It assumes a free way to where the path begins, which may be a ready hole in the layer, so the real chance may be orders of magnitude lower.", "collisions_per_site_and_s_at_10_Pa": [4600.0, 4100.0, 3800.0], "log10_chance_per_collision_if_the_way_in_is_free": {"rev-vdW-DF2": [-5.9, -5.3, -4.9], "r²SCAN+rVV10": [-3.5, -3.3, -3.2], "optB88-vdW": [-4.8, -4.4, -4.1], "RPBE": [-22.6, -19.1, -16.7], "range": [19.1, 15.8, 13.5], "range_without_RPBE": [2.4, 2.0, 1.7]}}}, "in_rev-vdW-DF2": {"apart": {"Ir(C2H4)2(Cp)*": "C to 1 Ir"}, "along_the_path": {"before": {"eV_against_the_top_on_the_structures_mesh": -1.22, "parting_Ir1–C5_Å": 2.12, "bonded": "C to 1 Ir (×2)"}, "top": {"eV_against_the_top_on_the_structures_mesh": 0.0, "parting_Ir1–C5_Å": 3.36, "bonded": "C to 1 Ir (×3)"}, "after": {"eV_against_the_top_on_the_structures_mesh": -0.07, "parting_Ir1–C5_Å": 4.16, "bonded": "C to 1 Ir (×3)"}}, "at_the_top": {"bonds_to_the_slab_Å": {"C14–Ir(s)": [2.19], "C16–Ir(s)": [2.18], "C20–Ir(s)": [2.28]}, "own_bonds_Å": {"C2–C5": 1.33, "Ir1–C8": 2.09, "Ir1–C11": 2.08, "C8–C11": 1.44, "C14–C16": 1.53, "Ir1–C18": 2.09, "C16–C18": 1.49, "Ir1–C20": 2.3, "C18–C20": 1.48, "Ir1–C22": 2.04, "C14–C22": 1.5, "C20–C22": 1.5}, "bader_charge_e": 0.16, "bader_charges_e": {"Ir1": 0.4, "C2": -0.04, "C5": -0.05, "C8": -0.14, "C11": -0.11, "C14": -0.1, "C16": -0.14, "C18": -0.12, "C20": -0.15, "C22": -0.07}, "work_function_eV": {"the_layer_alone": 6.11, "with_it": 5.04}, "wavenumbers_cm-1": "43i 29 40 43 57 63 78 87 93 100 116 159 164 174 185 373 403 447 453 520 543 552 660 725 753 768 809 826 831 863 877 894 920 928 933 937 953 954 958 960 984 997 1031 1137 1171 1172 1190 1202 1205 1267 1278 1337 1406 1429 1451 1623 3002 3007 3016 3030 3031 3045 3071 3078 3086 3091 3103 3114 3130", "to_the_nearest_spectators_Å": ["H19–O(l) 2.55", "H17–O(l) 2.56", "H23–O(l) 2.72"], "structure_Å": "Ir1 0.00 0.00 4.19; C2 -0.51 3.50 4.53; H3 -0.55 3.94 3.52; H4 0.41 3.64 5.08; C5 -1.56 2.85 5.05; H6 -1.54 2.44 6.06; H7 -2.49 2.73 4.49; C8 0.88 0.05 6.08; H9 1.91 -0.32 6.11; H10 0.74 1.03 6.54; C11 -0.24 -0.87 6.06; H12 -1.18 -0.56 6.53; H13 -0.08 -1.95 6.07; C14 1.38 -0.21 2.03; H15 2.37 -0.19 2.50; C16 0.60 1.10 2.02; H17 1.07 1.99 2.47; C18 -0.80 0.75 2.40; H19 -1.62 1.47 2.44; C20 -0.96 -0.71 2.22; H21 -1.87 -1.22 2.52; C22 0.40 -1.21 2.59; H23 0.63 -2.27 2.68; Ir(s) 1.72 -0.73 -0.06; Ir(s) 0.31 1.61 -0.08; Ir(s) -1.05 -0.77 -0.06; O(l) -3.77 0.82 1.24; O(l) 2.99 3.14 1.24; O(l) -0.99 -3.91 1.23"}}, "notes": ["The clean face's top is no saddle.", "In RPBE the reactant lies above the free molecule at this structure, so barriers and rates from that state mean little there."], "doubts": ["The barrier to getting through the layer from the gas has no estimate here, and may be what limits this step."], "run_times": ["a search for a fragment's layers with the learned potential PET-MAD (179 atoms): 2,130 s on 16 vCPUs (AMD EPYC).", "anneals by molecular dynamics, and relaxations with a learned potential, and not DFT (158 atoms): 141 s on one shared H100.", "relaxations with a learned potential, and not DFT (158 atoms): 1 s on one shared H100.", "rev-vdW-DF2 relaxation of a slab in our DFT code, 4 runs (158 atoms): 162 to 243 s each on 16 vCPUs (AMD EPYC).", "a run of our DFT code that needed more memory, 3 runs (158 to 181 atoms): 204 to 599 s each on 16 vCPUs (AMD EPYC, Intel Xeon).", "rev-vdW-DF2 single point on a slab in our DFT code, with a search for lower electronic states, 2 runs (158 atoms): 683 to 793 s each on 32 vCPUs (AMD EPYC).", "a search for a fragment's poses with the learned potential PET-MAD (173 atoms): 1,392 s on 16 vCPUs (AMD EPYC).", "a search for a step's saddles with the learned potential PET-MAD, 2 runs (173 to 181 atoms): 9,484 to 9,780 s each on 16 vCPUs (AMD EPYC, Intel Xeon).", "a search for a fragment's poses among spectators with the learned potential PET-MAD (181 atoms): 775 s on 16 vCPUs (Intel Xeon).", "rev-vdW-DF2 search for a saddle and its ends in our DFT code, with the learned potential PET-MAD choosing the steps (181 atoms): 18,542 s on 16 vCPUs (Intel Xeon).", "r²SCAN+rVV10 single point on a slab in our DFT code, with a search for lower electronic states, 2 runs (158 to 181 atoms): 733 to 752 s each on 16 vCPUs (AMD EPYC).", "optB88-vdW single point on a slab in our DFT code, with a search for lower electronic states, 2 runs (158 to 181 atoms): 217 to 592 s each on 16 vCPUs (AMD EPYC, Intel Xeon).", "RPBE single point on a slab in our DFT code, with a search for lower electronic states, 2 runs (158 to 181 atoms): 166 to 477 s each on 16 vCPUs (AMD EPYC, Intel Xeon).", "rev-vdW-DF2 single point on a slab in our DFT code, with a search for lower electronic states (158 atoms): 92 s on 16 vCPUs (AMD EPYC).", "a run of our DFT code that needed more memory (181 atoms): 1,210 s on 32 vCPUs (Intel Xeon).", "rev-vdW-DF2 single point on a slab in our DFT code, with a search for lower electronic states (181 atoms): 706 s on 60 vCPUs (AMD EPYC).", "rev-vdW-DF2 force constants of an adsorbate by finite differences in our DFT code, 4 runs (181 atoms): 2,077 to 4,454 s each on 16 vCPUs (AMD EPYC, Intel Xeon)."]}